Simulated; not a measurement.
{"molecule": "TiHCl2", "what": "The cross section and rate for the ionisation of dichlorohydridotitanium by electrons, with its polarisability, in the gas", "formula": "HCl2Ti", "about": "Each species is calculated as one molecule in vacuum, in its lowest form found. Molecules are chosen to fill series, and some have never been made.", "series": ["The ions of MHCl2, in the gas", "The ions of TiCl2X, in the gas", "The ions of TiHₙCl2, in the gas", "The ions of TiH₃₋ₙClₙ, in the gas", "The ions of TiHClₙ, in the gas"], "method": {"structure": "The lowest form found of the neutral, a doublet, from starts that the learned potential OrbMol-v2 proposed. It was relaxed in ωB97X-D3(BJ), in PySCF.", "cross_section": "The binary-encounter-Bethe (BEB) model of Kim and Rudd (Phys. Rev. A 50, 3954), a formula with no fitted constant, on the binding and kinetic energies of Hartree–Fock orbitals from PySCF 2.15.1. Those are in def2-TZVP. The level with the largest share (34%) of the orbital that ωB97X-D3(BJ)'s ion lacks is moved to ωB97M-V's vertical ionisation energy, as is any that lies above that, and the others keep Hartree–Fock's energies, which are often too deep. The rates depend strongly on those levels, so they're rougher than the peak. It's the total over all the ions that a collision gives, but leaves out excitation followed by autoionisation. Orbitals of like energies are listed together. Atoms beyond Ne have that basis uncontracted, and SBKJC core potentials, after Huo and Kim (Chem. Phys. Lett. 319, 576). Ionisation from those cores is left out.", "on_G₀W₀'s_levels": "The same sum, on ωB97X-D3(BJ)'s orbitals in that basis, with their binding energies from PySCF's G₀W₀ (density-fitted, by analytic continuation), and with no level moved. Each estimates a band of the photoelectron spectrum, without spin–orbit coupling, though beyond about 20 eV a real band often breaks up into satellites. Levels that DFT puts deeper than 40 eV only keep DFT's energies, and are marked so. A level's make-up is Löwdin's, in the free atoms' orbitals. Each spin has levels of its own, which only roughly stand for the ion's multiplets.", "dipole_and_polarisability": "ωB97M-V without its VV10 term, in PySCF, with all electrons in x2c-TZVPPall and diffuse functions. The polarisability is the electronic part alone, from the dipole in small static fields."}, "checks_against_measurements": ["On 1 measured peak cross section of a transition metal's compound, BEB on Hartree–Fock's levels is off by 0.30 Å² (2.0%), but that is too few to judge. BEB on G₀W₀'s levels is off by 9.7%.", "The rates, and the cross sections away from the peak, aren't checked.", "On 23 measured first photoelectron bands of transition metals' compounds (mostly closed shells), G₀W₀ is off by a mean of 0.25 eV (2.6%) and at most 0.7 eV, which passes the limit of 5% that was set beforehand. Their deeper levels aren't checked.", "On 16 measured polarisabilities (of hydrides, halides, three metallocenes and OsO4), ωB97M-V is off by a mean of 0.31 Å³ (3.6%), which passes the limit of 6% that was set beforehand, as do its trends. It had no case like this one, so this counts as unchecked."], "vertical_ionisation_energy_eV": {"ωB97M-V": 9.29, "PBE0-D3(BJ)": 9.14, "r²SCAN-D4": 8.85, "B2GP-PLYP-D3(BJ)": 9.03, "CCSD(T)": 9.06}, "Hartree–Fock_orbitals_[binding_eV,kinetic_eV,electrons]": [[11.9, 31.1, 1, "moved to the ionisation energy"], [12.4, 22.4, 1], [12.9, 22.7, 3], [13.1, 34.2, 1], [13.2, 23.1, 4], [13.6, 48.5, 1], [14.0, 29.0, 2], [14.7, 25.1, 1], [15.7, 64.7, 1], [29.4, 15.9, 4], [50.4, 66.4, 1], [51.7, 65.4, 2], [53.3, 66.0, 2], [54.3, 65.9, 1], [81.8, 37.3, 1], [83.7, 37.3, 1]], "BEB_cross_section_Å²": {"10 eV": 0.0563, "12 eV": 0.221, "15 eV": 1.29, "20 eV": 3.85, "30 eV": 6.98, "50 eV": 9.35, "70 eV": 9.79, "100 eV": 9.46, "200 eV": 7.45, "500 eV": 4.35, "1000 eV": 2.63}, "its_peak": {"eV": 72, "Å²": 9.8}, "BEB_rate_coefficient_for_Maxwellian_electrons_m³_per_s": {"kT = 2 eV": {"value": 2e-16, "with_the_methods'_highest_and_lowest_ionisation_energies": [2e-16, 2.3e-16]}, "kT = 3 eV": {"value": 1.8e-15, "with_the_methods'_highest_and_lowest_ionisation_energies": [1.8e-15, 2e-15]}, "kT = 5 eV": {"value": 1.3e-14, "with_the_methods'_highest_and_lowest_ionisation_energies": [1.3e-14, 1.3e-14]}, "kT = 10 eV": {"value": 6.9e-14, "with_the_methods'_highest_and_lowest_ionisation_energies": [6.9e-14, 7.1e-14]}}, "on_G₀W₀'s_levels": {"G₀W₀_levels_[binding_eV,kinetic_eV,electrons,make-up]": [[9.5, 81.9, 1, "67% Ti 3d"], [11.5, 26.6, 1, "60% H 1s"], [11.5, 35.2, 1, "47% H 1s, 24% Cl 3p"], [12.3, 23.3, 4, "96% Cl 3p"], [12.5, 25.1, 3, "85% Cl 3p"], [12.6, 29.4, 1, "71% Cl 3p, 22% Ti 3d"], [13.1, 31.7, 2, "86% Cl 3p"], [13.7, 27.0, 1, "83% Cl 3p"], [13.8, 33.8, 1, "75% Cl 3p"], [24.7, 16.1, 4, "91% Cl 3s"], [45.1, 65.1, 3, "99% Ti 3p", "DFT's"], [46.1, 65.3, 3, "99% Ti 3p", "DFT's"], [70.9, 36.9, 2, "98% Ti 3s", "DFT's"]], "BEB_cross_section_Å²": {"10 eV": 0.0175, "12 eV": 0.141, "15 eV": 1.69, "20 eV": 4.44, "30 eV": 7.84, "50 eV": 10.4, "70 eV": 10.8, "100 eV": 10.4, "200 eV": 8.18, "500 eV": 4.76, "1000 eV": 2.88}, "its_peak": {"eV": 70, "Å²": 10.8}, "BEB_rate_coefficient_for_Maxwellian_electrons_m³_per_s": {"kT = 2 eV": 2.2e-16, "kT = 3 eV": 2.1e-15, "kT = 5 eV": 1.5e-14, "kT = 10 eV": 7.8e-14}, "agreement": "Its first level, at 9.53 eV, is 3% above ωB97M-V's vertical ionisation energy. Its peak is 11% above that on Hartree–Fock's levels, and its rate at kT = 3 eV is 16% above theirs."}, "in_ωB97M-V": {"dipole_moment_D": 0.29, "mean_polarisability_Å³": 10.0}, "atoms_in_ωB97X-D3(BJ)_Å": "Ti 0.000 0.000 0.000; H -0.375 0.708 -1.513; Cl -1.621 -0.008 1.485; Cl 2.045 -0.779 0.216", "run_times": ["ωB97X-D3(BJ) relaxations of a neutral species, with its vibrations, and its single points in four functionals and with spin–orbit coupling, and its ions at that structure, its Hartree–Fock orbitals and its dipole in small fields, in PySCF (4 atoms): 413 s on 4 vCPUs (AMD EPYC).", "ωB97X-D3(BJ) single points of a neutral and its cation, with the neutral's Hartree–Fock orbitals and G0W0 levels, in PySCF (4 atoms): 45 s on 4 vCPUs (Intel Xeon)."]}